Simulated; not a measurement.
{"formula": "Pb(AsF6)F", "space_group": "P-1", "property": "infrared spectrum", "method": {"name": "r²SCAN+rVV10, from the harmonic vibrations at Γ and the Born charges, with the response to a field in r²SCAN", "program": "dft", "known_error": "In our tests of r²SCAN on 200 measured infrared and Raman lines of 41 crystals, half of the frequencies were within 1.6% and nine in ten within 7%, soft ones worst, but no intensity was compared with a measurement."}, "notes": ["By symmetry, the optical modes are 27Ag, seen in Raman spectra alone; and 24Au, seen in infrared spectra alone.", "Only a few kinds of bond are examined in naming a mode's motion, so it may also stretch others.", "The lines are at their harmonic, transverse frequencies. Stability away from Γ wasn't calculated. Intensities are areas, averaged over directions and for a mole of the formula as it's written. A relative one has the largest as 100, and is null where symmetry forbids the line. Only the main shares of the kinetic energy are given.", "The values leave out spin–orbit coupling.", "The remaining notes are on the crystal's structure and ground state.", "Without spin–orbit coupling, the gap in r²SCAN+rVV10 of a halide of Tl or Pb is typically about 10% too narrow.", "With spin–orbit coupling a gap in r²SCAN+rVV10 is usually too narrow, so it needn't be nearer the real one than the gap without."], "caution": "Some of these results are doubtful; see the notes after them.", "values": {"infrared_active_lines": 24, "strongest_line_cm-1": 674, "its_intensity_km_per_mol": 347, "total_intensity_km_per_mol": 2356, "highest_polar_longitudinal_frequency_cm-1": 747, "lines": [{"frequency_cm-1": 39, "symmetry": "Au", "relative_intensity": 19, "raman_active": false, "kinetic_energy": "Pb 47%, F 34%, As 19%"}, {"frequency_cm-1": 45, "symmetry": "Ag", "relative_intensity": null, "raman_active": true, "kinetic_energy": "Pb 97%"}, {"frequency_cm-1": 48, "symmetry": "Ag", "relative_intensity": null, "raman_active": true, "kinetic_energy": "Pb 97%"}, {"frequency_cm-1": 56, "symmetry": "Au", "relative_intensity": 12, "raman_active": false, "kinetic_energy": "F 41%, Pb 41%, As 17%"}, {"frequency_cm-1": 71, "symmetry": "Au", "relative_intensity": 21, "raman_active": false, "kinetic_energy": "F 50%, Pb 38%"}, {"frequency_cm-1": 72, "symmetry": "Ag", "relative_intensity": null, "raman_active": true, "kinetic_energy": "F 60%, As 39%", "motion": "shifts AsF₆ groups"}, {"frequency_cm-1": 93, "symmetry": "Ag", "relative_intensity": null, "raman_active": true, "kinetic_energy": "F 63%, As 33%", "motion": "shifts AsF₆ groups"}, {"frequency_cm-1": 96, "symmetry": "Au", "relative_intensity": 10, "raman_active": false, "kinetic_energy": "F 84%", "motion": "turns AsF₆ groups"}, {"frequency_cm-1": 101, "symmetry": "Ag", "relative_intensity": null, "raman_active": true, "kinetic_energy": "F 67%, As 28%", "motion": "shifts AsF₆ groups"}, {"frequency_cm-1": 112, "symmetry": "Au", "relative_intensity": 2, "raman_active": false, "kinetic_energy": "F 98%", "motion": "turns AsF₆ groups"}, {"frequency_cm-1": 112, "symmetry": "Ag", "relative_intensity": null, "raman_active": true, "kinetic_energy": "Pb 89%"}, {"frequency_cm-1": 118, "symmetry": "Ag", "relative_intensity": null, "raman_active": true, "kinetic_energy": "F 93%", "motion": "turns AsF₆ groups"}, {"frequency_cm-1": 122, "symmetry": "Au", "relative_intensity": 2, "raman_active": false, "kinetic_energy": "F 99%", "motion": "turns AsF₆ groups"}, {"frequency_cm-1": 124, "symmetry": "Ag", "relative_intensity": null, "raman_active": true, "kinetic_energy": "F 96%", "motion": "turns AsF₆ groups"}, {"frequency_cm-1": 128, "symmetry": "Ag", "relative_intensity": null, "raman_active": true, "kinetic_energy": "F 92%", "motion": "turns AsF₆ groups"}, {"frequency_cm-1": 146, "symmetry": "Au", "relative_intensity": 68, "raman_active": false, "kinetic_energy": "F 97%", "motion": "stretches Pb–F"}, {"frequency_cm-1": 182, "symmetry": "Ag", "relative_intensity": null, "raman_active": true, "kinetic_energy": "F 97%"}, {"frequency_cm-1": 197, "symmetry": "Au", "relative_intensity": 8, "raman_active": false, "kinetic_energy": "F 95%"}, {"frequency_cm-1": 247, "symmetry": "Ag", "relative_intensity": null, "raman_active": true, "kinetic_energy": "F 100%", "motion": "bends AsF₆ groups"}, {"frequency_cm-1": 252, "symmetry": "Ag", "relative_intensity": null, "raman_active": true, "kinetic_energy": "F 100%", "motion": "bends AsF₆ groups"}, {"frequency_cm-1": 253, "symmetry": "Au", "relative_intensity": 1, "raman_active": false, "kinetic_energy": "F 100%", "motion": "bends AsF₆ groups"}, {"frequency_cm-1": 255, "symmetry": "Au", "relative_intensity": 0, "raman_active": false, "kinetic_energy": "F 100%", "motion": "bends AsF₆ groups"}, {"frequency_cm-1": 259, "symmetry": "Au", "relative_intensity": 2, "raman_active": false, "kinetic_energy": "F 100%", "motion": "bends AsF₆ groups"}, {"frequency_cm-1": 262, "symmetry": "Ag", "relative_intensity": null, "raman_active": true, "kinetic_energy": "F 99%", "motion": "bends AsF₆ groups"}, {"frequency_cm-1": 288, "symmetry": "Ag", "relative_intensity": null, "raman_active": true, "kinetic_energy": "F 100%", "motion": "stretches Pb–F"}, {"frequency_cm-1": 313, "symmetry": "Ag", "relative_intensity": null, "raman_active": true, "kinetic_energy": "F 99%", "motion": "stretches Pb–F"}, {"frequency_cm-1": 318, "symmetry": "Au", "relative_intensity": 67, "raman_active": false, "kinetic_energy": "F 93%", "motion": "stretches Pb–F"}, {"frequency_cm-1": 352, "symmetry": "Au", "relative_intensity": 5, "raman_active": false, "kinetic_energy": "F 96%", "motion": "bends AsF₆ groups"}, {"frequency_cm-1": 357, "symmetry": "Au", "relative_intensity": 25, "raman_active": false, "kinetic_energy": "F 84%, As 16%", "motion": "bends AsF₆ groups"}, {"frequency_cm-1": 359, "symmetry": "Ag", "relative_intensity": null, "raman_active": true, "kinetic_energy": "F 99%", "motion": "bends AsF₆ groups"}, {"frequency_cm-1": 368, "symmetry": "Au", "relative_intensity": 38, "raman_active": false, "kinetic_energy": "F 67%, As 33%", "motion": "bends AsF₆ groups"}, {"frequency_cm-1": 369, "symmetry": "Ag", "relative_intensity": null, "raman_active": true, "kinetic_energy": "F 80%, As 19%", "motion": "bends AsF₆ groups"}, {"frequency_cm-1": 372, "symmetry": "Ag", "relative_intensity": null, "raman_active": true, "kinetic_energy": "F 87%", "motion": "bends AsF₆ groups"}, {"frequency_cm-1": 377, "symmetry": "Au", "relative_intensity": 10, "raman_active": false, "kinetic_energy": "F 93%", "motion": "bends AsF₆ groups"}, {"frequency_cm-1": 379, "symmetry": "Ag", "relative_intensity": null, "raman_active": true, "kinetic_energy": "F 98%", "motion": "bends AsF₆ groups"}, {"frequency_cm-1": 380, "symmetry": "Au", "relative_intensity": 18, "raman_active": false, "kinetic_energy": "F 79%, As 20%", "motion": "bends AsF₆ groups"}, {"frequency_cm-1": 386, "symmetry": "Au", "relative_intensity": 19, "raman_active": false, "kinetic_energy": "F 77%, As 22%", "motion": "bends AsF₆ groups"}, {"frequency_cm-1": 393, "symmetry": "Ag", "relative_intensity": null, "raman_active": true, "kinetic_energy": "F 71%, As 29%", "motion": "bends AsF₆ groups"}, {"frequency_cm-1": 401, "symmetry": "Ag", "relative_intensity": null, "raman_active": true, "kinetic_energy": "F 75%, As 24%", "motion": "bends AsF₆ groups"}, {"frequency_cm-1": 553, "symmetry": "Ag", "relative_intensity": null, "raman_active": true, "kinetic_energy": "F 100%", "motion": "stretches As–F antisymmetrically"}, {"frequency_cm-1": 558, "symmetry": "Au", "relative_intensity": 1, "raman_active": false, "kinetic_energy": "F 100%", "motion": "stretches As–F antisymmetrically"}, {"frequency_cm-1": 561, "symmetry": "Ag", "relative_intensity": null, "raman_active": true, "kinetic_energy": "F 100%", "motion": "stretches As–F antisymmetrically"}, {"frequency_cm-1": 572, "symmetry": "Au", "relative_intensity": 4, "raman_active": false, "kinetic_energy": "F 99%", "motion": "stretches As–F antisymmetrically"}, {"frequency_cm-1": 659, "symmetry": "Au", "relative_intensity": 86, "raman_active": false, "kinetic_energy": "F 79%, As 21%", "motion": "stretches As–F antisymmetrically"}, {"frequency_cm-1": 662, "symmetry": "Ag", "relative_intensity": null, "raman_active": true, "kinetic_energy": "F 76%, As 24%", "motion": "stretches As–F antisymmetrically"}, {"frequency_cm-1": 667, "symmetry": "Au", "relative_intensity": 67, "raman_active": false, "kinetic_energy": "F 83%, As 17%", "motion": "stretches As–F"}, {"frequency_cm-1": 674, "symmetry": "Au", "relative_intensity": 100, "raman_active": false, "kinetic_energy": "F 77%, As 23%", "motion": "stretches As–F antisymmetrically"}, {"frequency_cm-1": 674, "symmetry": "Ag", "relative_intensity": null, "raman_active": true, "kinetic_energy": "F 94%", "motion": "stretches As–F"}, {"frequency_cm-1": 688, "symmetry": "Au", "relative_intensity": 93, "raman_active": false, "kinetic_energy": "F 79%, As 21%", "motion": "stretches As–F antisymmetrically"}, {"frequency_cm-1": 688, "symmetry": "Ag", "relative_intensity": null, "raman_active": true, "kinetic_energy": "F 70%, As 30%", "motion": "stretches As–F antisymmetrically"}, {"frequency_cm-1": 696, "symmetry": "Ag", "relative_intensity": null, "raman_active": true, "kinetic_energy": "F 72%, As 28%", "motion": "stretches As–F antisymmetrically"}]}, "structure": {"cell": {"a": 4.608, "b": 7.194, "c": 7.355, "alpha": 106.36, "beta": 101.82, "gamma": 90.48}, "sites": [["Pb", "2i", 0.1753, 0.3466, 0.2914], ["As", "2i", 0.3508, 0.1868, 0.7858], ["F", "2i", 0.0702, 0.063, 0.8395], ["F", "2i", 0.1261, 0.185, 0.563], ["F", "2i", 0.2106, 0.4062, 0.8941], ["F", "2i", 0.2807, 0.5753, 0.5892], ["F", "2i", 0.3684, 0.6877, 0.2668], ["F", "2i", 0.4266, 0.8002, 0.9886], ["F", "2i", 0.4831, 0.9678, 0.6798]], "relaxed_in": "r²SCAN+rVV10", "starting_structure": "a measured one from the Crystallography Open Database"}, "ground_state": {"method": "r²SCAN+rVV10", "program": "dft", "energy_above_hull_meV_per_atom": 0, "magnetic_order": "none"}, "notes_on_the_results": {"notes": ["The second strongest line, at 688 cm⁻¹, is 93% as strong as the strongest, so a small error could make them change places.", "The Born charges, as means over directions and each element's atoms, are 3.16 for Pb, 4.30 for As and −1.07 for F. A line's dipole needn't follow from the mean Born charges, since their principal values run from −2.15 to −0.56 for F."]}, "run_times": {"this_property": ["r²SCAN+rVV10 finite-difference Γ-point phonons with their ground state (18 atoms, 45 k-points): 3.0 min on 16 vCPUs (AMD EPYC).", "r²SCAN DFPT permittivity and Born charges with their ground state (18 atoms, 45 k-points, further k-points of its own for the field's response): 16 s on 16 vCPUs (AMD EPYC).", "Together these used 51 vCPU-minutes."]}}